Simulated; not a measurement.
{"formula": "La2Ni4GaAl", "space_group": "P-3m1", "property": "relaxed structure and formation energy", "method": {"name": "r²SCAN", "program": "dft", "known_error": "On alloys and other crystals with few anions or none in our tests, it missed measured formation enthalpies by 0.05 eV per atom and volumes by 1.5% on average. Its competing phases and elements may have used any of our builds. Put on one zero, their energies agreed within 0.13 meV per atom in nine of ten, but about one magnetic run in fifty ended in another state."}, "notes": ["A learned potential took the relaxation's first steps, and DFT finished it. No distortion of lower symmetry was looked for, except any that an order of spins or orbitals brings, so the crystal may be unstable against one.", "The hull is built from a list of measured and predicted phases of these elements, in the same method. Most of those were relaxed by a learned potential and then loosely by DFT, which in a few left the potential's cell as it was.", "In our tests the cohesive energies of 22 transition metals missed by 0.4 eV per atom on average, and a compound carries its elements' errors in proportion.", "The states at the Fermi level are averaged over about 0.1 eV.", "A label such as Ni1 counts that element's sites, in the structure's order.", "Our list of phases has no other structure of this formula, so none was compared."], "structure": {"cell": {"a": 4.19, "c": 9.654}, "sites": [["La", "2d", "1/3", "2/3", 0.2508], ["Ni", "2d", "1/3", "2/3", 0.5441], ["Ni", "2d", "1/3", "2/3", 0.9608], ["Ga", "1a", 0, 0, 0], ["Al", "1b", 0, 0, 0.5]], "relaxed_in": "r²SCAN", "before_relaxation": {"source": "a calculated one from the Open Quantum Materials Database", "space_group": "P-3m1", "cell": {"a": 4.22, "c": 9.604}, "sites": [["La", "2d", "1/3", "2/3", 0.2499], ["Ni", "2d", "1/3", "2/3", 0.5459], ["Ni", "2d", "1/3", "2/3", 0.9543], ["Ga", "1a", 0, 0, 0], ["Al", "1b", 0, 0, 0.5]]}}, "values": {"formation_energy_eV_per_atom": -0.498, "energy_above_hull_meV_per_atom": 15, "cohesive_energy_eV_per_atom": 4.61, "band_gap_eV": 0.0, "states_at_fermi_level_per_eV_per_atom": 0.71, "unenhanced_sommerfeld_coefficient_mJ_per_K2_per_mol_of_atoms": 1.67, "density_g_per_cm3": 6.89, "volume_Å3_per_atom": 18.35, "magnetic_order": "none", "dimensions_of_bonding": 3, "is_polar": false, "nearest_neighbours_Å": {"Ni–Ga": 2.45, "Ni–Al": 2.46, "La–Ni": 2.8}, "neighbours": {"La": "8 Ni at 2.80 to 3.17 Å, 3 Al at 3.41 Å and 3 Ga at 3.42 Å", "Ni1": "3 Al at 2.46 Å, 3 Ni at 2.56 Å and 4 La (1 at 2.83 and 3 at 3.13 Å)", "Ni2": "3 Ga at 2.45 Å, 3 Ni at 2.54 Å and 4 La (1 at 2.80 and 3 at 3.17 Å)", "Ga": "6 Ni at 2.45 Å and 6 La at 3.42 Å [icosahedron]", "Al": "6 Ni at 2.46 Å and 6 La at 3.41 Å [icosahedron]"}, "lowest_mixture_of_other_formulas": [{"formula": "LaNi4Al", "space_group": "Cmmm", "share_of_atoms": 0.375, "formation_energy_eV_per_atom": -0.419, "structure_is_from": "the Materials Project"}, {"formula": "LaNiGa", "space_group": "P2_1/c", "share_of_atoms": 0.375, "formation_energy_eV_per_atom": -0.615, "structure_is_from": "the Materials Project"}, {"formula": "LaNi2Al", "space_group": "R-3m", "share_of_atoms": 0.25, "formation_energy_eV_per_atom": -0.5, "structure_is_from": "Alexandria"}], "energy_above_that_mixture_meV_per_atom": 15}, "notes_on_the_results": {"notes": ["The formation energy is relative to double hcp La, ferromagnetic fcc Ni, α-Ga and fcc Al.", "No lower state came from starting with parallel or opposed spins."]}, "run_times": {"relaxation_and_ground_state": ["The learned potential PET-OMat, first guess at the structure, which DFT may not use (8 atoms): 10 s on 4 vCPUs (AMD EPYC).", "r²SCAN single point, 11 runs (8 atoms): from 7 s (243 k-points, light settings) to 18 s (243 k-points, spin-polarised, light settings) on 4 vCPUs (AMD EPYC), summing to 2.5 min.", "r²SCAN relaxation, 2 runs (8 atoms): 12 s (300 k-points, 6 steps) and 12 s (576 k-points, 4 steps) on 16 vCPUs (AMD EPYC).", "r²SCAN single point with band energies (8 atoms, 400 k-points, bands at 192 k-points): 9 s on 16 vCPUs (AMD EPYC).", "Together these used 19 vCPU-minutes."]}}